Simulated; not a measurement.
{"formula": "BaCu2GeS4", "space_group": "P3_121", "property": "the gap in a hybrid whose exact exchange follows the crystal's screening at every distance", "method": {"name": "a range-separated dielectric-dependent hybrid, starting from the crystal as relaxed in r²SCAN", "program": "dft", "run_in": "DD-RSH-CAM with spin–orbit coupling", "in_general": "DD-RSH-CAM (Chen et al., 2018, Phys. Rev. Materials 2, 073803) has full exact exchange at short range, and at long range a share 1/ε∞, by r²SCAN. Elements beyond Ni bring spin–orbit coupling, except beside some lanthanides. Zero-point motion is omitted. On 37 semiconductors without O or Cu, at measured cells, its mean error was 0.16 eV, and plain HSE06's 0.22. Many oxides' gaps are 0.5 to 1 eV too wide. The DFT code gives the permittivity, the screening and the levels. Our own scripts fit the range, and find the band edges, taking levels between the k-mesh's points from a like hybrid of shorter range.", "caveats": ["In our tests DD-RSH-CAM gives Cu₂O its measured gap, but makes those of CuCl, CuBr and CuI 0.5 to 0.8 eV too wide."]}, "notes": ["The DFT code calculated the crystal as relaxed in r²SCAN, with no atom moved, and made its orbitals self-consistent in the dielectric-dependent hybrid DD-RSH-CAM. Here its share of exact exchange falls from 100% at short range to 14.2% at long range, and the rest is PBE's. The share is half way down when two electrons are 0.38 Å apart.", "In our tests DD-RSH-CAM gives Cu₂O its measured gap, but makes those of CuCl, CuBr and CuI 0.5 to 0.8 eV too wide."], "values": {"band_gap_by_DD-RSH-CAM_in_eV": 3.06, "excess_of_the_least_direct_gap_over_the_band_gap_by_DD-RSH-CAM_in_eV": 0.07, "electronic_permittivity_by_r²SCAN": 7.04, "inverse_range_of_the_screening_in_Å⁻¹": 1.25}, "structure": {"cell": {"a": 6.229, "c": 15.446}, "sites": [["Ba", "3a", 0.4318, 0, "1/3"], ["Cu", "6c", 0.0684, 0.4218, 0.4221], ["Ge", "3b", 0.2886, 0, "5/6"], ["S", "6c", 0.0461, 0.5306, 0.0528], ["S", "6c", 0.0944, 0.7632, 0.498]], "relaxed_in": "r²SCAN", "starting_structure": "a measured one from the Crystallography Open Database"}, "notes_on_the_results": {"notes": ["The share at long range is the inverse of the electronic permittivity, which by perturbation theory in r²SCAN is 7.04, the mean of the principal values 7.02, 7.04 and 7.04.", "The inverse range, μ = 1.25 Å⁻¹, is fitted to the screening, as calculated at 1188 wavevectors in the random-phase approximation on r²SCAN's bands.", "Band gap in DD-RSH-CAM, with spin–orbit coupling: 3.06 eV, indirect, from a point near k = (0, 0, 0.19) to K. The least direct gap is 3.13 eV, at Γ. Without the coupling the band gap is the same. The change that the coupling makes was found on a coarser k-mesh. Here k is in the reciprocal axes of the conventional cell."], "on_the_method": {"caveats": ["It was published in P3₁, but has P3₁21 within 0.1 Å."]}}, "run_times": {"this_calculation": ["r²SCAN DFPT permittivity and Born charges with their ground state (24 atoms, 50 k-points, further k-points of its own for the field's response): 6 s on one H100 GPU.", "RPA@r²SCAN dielectric matrix at one q-point with its ground state (24 atoms, 4 k-points, 2,165 empty bands, 100 eV screening cutoff): 1.7 min on 16 vCPUs (Intel Xeon).", "DD-RSH-CAM single point, 2 runs (24 atoms): 48 s (9 k-points) and 2.8 min (36 k-points) on 16 vCPUs (AMD EPYC).", "DD-RSH-CAM's screened stand-in single point with band energies, 2 runs (24 atoms): 2.6 min (9 k-points, bands at 5 k-points) and 7.2 min (36 k-points, bands at 4 k-points) on 16 vCPUs.", "r²SCAN+SOC single point with band energies (24 atoms, 36 k-points, with a search for the band edges over many further k-points): 35 s on 16 vCPUs (AMD EPYC).", "DD-RSH-CAM+SOC single point (24 atoms, 9 k-points): 4.0 min on 32 vCPUs (AMD EPYC).", "DD-RSH-CAM's screened stand-in+SOC single point with band energies (24 atoms, 9 k-points, bands at 1 k-point): 4.8 min on 32 vCPUs (AMD EPYC).", "Together these used 8.9 vCPU-hours and 6 s of an H100."]}}